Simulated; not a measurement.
{"formula": "WBe2", "space_group": "P6_3/mmc", "property": "surface energy and work function", "of": {"face": "(1 0 -1 1)", "terminations": ["half a plane of W, with 2 Be at 0.51 Å beneath it as cut", "half a plane of W, with WBe at 0.59 Å beneath it as cut"]}, "method": {"name": "r²SCAN on a slab", "program": "dft", "known_error": "In our r²SCAN tests, work functions were 0.2 eV too low on average and up to 0.7 (37 faces of 16 crystals), and five elements' mean surface energies within 21% of measurement; compounds' are untested."}, "notes": ["The surface stress is rough: in our test on one face of a metal, it went from 0.8 to 1.9 N/m with the mesh and the thickness.", "The cut leaves half of one plane on each side, and a face that ends in a whole plane can have very different values.", "The slab's two sides differ, so its energy and stress are their means, and any pair of numbers is in the order of the terminations.", "The slab is bare and stoichiometric. A learned potential (PET-OMat) chose its cut and starting positions, from which r²SCAN relaxed it, with its middle held. A reconstruction may have been missed, and no other thickness was tried.", "The values leave out spin–orbit coupling."], "values": {"mean_surface_energy_J_per_m2": 3.64, "work_function_eV": [4.44, 4.23], "mean_tensile_surface_stress_averaged_over_directions_N_per_m": 2.5, "outer_atoms_move_out_from_slab_middle_A": [{"W": -0.19}, {"W": -0.19}]}, "structure": {"cell": {"a": 4.441, "c": 7.302}, "sites": [["W", "4f", "1/3", "2/3", 0.0628], ["Be", "2a", 0, 0, 0], ["Be", "6h", 0.8298, 0.6596, 0.25]], "relaxed_in": "r²SCAN", "starting_structure": "a calculated one from the Materials Project", "slab": {"atoms": 72, "thickness_A": 10.2, "surface_cell": {"a": 8.55, "b": 8.88, "gamma": 105.1}}}, "ground_state": {"method": "r²SCAN", "program": "dft", "energy_above_hull_meV_per_atom": 0, "magnetic_order": "none"}, "notes_on_the_results": {"notes": ["The cut breaks 51.8 W–Be (2.60 to 2.61 Å), 19.1 Be–Be (2.17 to 2.27 Å) and 8.2 W–W (2.72 to 2.73 Å) bonds per nm², for the two new faces together.", "Another cut of this face gives 3.65 J/m², as the mean of its two sides.", "The remaining notes are on the crystal's structure and ground state.", "An estimate puts this formula's other structure higher. It rests on a stored DFT result in the DFT code's r²SCAN+rVV10, shifted by a fit to the scale of the DFT code's r²SCAN. Only the shift depends on a structure that a learned potential relaxed."]}, "run_times": {"this_property": ["The learned potential PET-OMat, first guess at the structure, which DFT may not use (12 atoms): 8 s on 4 vCPUs (Intel Xeon).", "The learned potential PET-OMat, screening and relaxations of candidate slabs, 3 runs (at most 112 atoms): from 88 s (1 face) to 3.7 min (12 faces) on 16 vCPUs (AMD EPYC), summing to 6.8 min.", "r²SCAN relaxation in a fixed cell, 3 runs (cell with vacuum): from 11 s (24 atoms, 81 k-points, 5 steps) to 39 s (36 atoms, 45 k-points, 5 steps) on 16 vCPUs (AMD EPYC), summing to 73 s.", "r²SCAN single point, 4 runs: from 15 s (12 atoms, 1,521 k-points) to 45 s (12 atoms, 1,768 k-points) on 4 vCPUs, summing to 2.1 min.", "r²SCAN single point, 2 runs (36 atoms, cell with vacuum): 34 s (104 k-points) and 70 s (91 k-points) on 16 vCPUs (Intel Xeon).", "r²SCAN relaxation in a fixed cell, 3 runs (72 atoms, cell with vacuum): from 59 s to 3.2 min (both of those: 25 k-points, 5 steps) on 16 vCPUs (Intel Xeon), summing to 6.3 min.", "r²SCAN single point, 6 runs: from 36 s (24 atoms, 884 k-points) to 3.7 min (72 atoms, 49 k-points, cell with vacuum) on 16 vCPUs (Intel Xeon), summing to 9.3 min.", "Together these used 6.9 vCPU-hours.", "These runs were for 6 cuts of its faces together."]}}